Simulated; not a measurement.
{"formula": "Li5NbO5", "space_group": "C2/c", "property": "effective masses", "method": {"name": "r²SCAN without spin–orbit coupling or phonons, as the bare bands' conductivity masses, averaged over each edge's carriers at 300 K", "program": "The DFT code and BoltzTraP2 26.3.1", "known_error": "We have no test on bands as narrow as its holes', whose masses depend strongly on the functional, and whose real carriers often hop as small polarons, while in our tests the electrons' masses of 12 semiconductors were 8% off HSE06's."}, "notes": ["A carrier's mass is the harmonic mean over directions.", "The distance to the next band is the least at one k-point, among the states within 0.1 eV of the edge.", "Values are capped at 50 mₑ. A heavier mass is only rough, and the interpolation's noise can make it far too light.", "Coordinates of k are in the reciprocal axes of the conventional cell.", "The remaining notes are on the crystal's structure and ground state.", "In a wide-gap oxide of Ti, V, Nb, Ta, Mo or W, the gap in r²SCAN is typically 0 to 15% below the measured edge of absorption, by our tests."], "caution": "The crystal's structure or ground state is in some doubt; see the notes after the results.", "values": {"electron_mass_mₑ": 1.1, "electron_masses_by_direction_mₑ": {"along b": 0.97, "at 2° from the normal to the ab plane": 1.1, "at 2° from a": 1.2}, "electron_density_of_states_mass_mₑ": 0.99, "effective_density_of_conduction_states_at_300_K_per_cm3": 2.5e+19, "conduction_bottom_at": "Γ", "distance_to_the_next_conduction_band_eV": 0.15, "hole_mass_mₑ": 3.6, "hole_masses_by_direction_mₑ": {"at 4° from the normal to the bc plane": 1.5, "at 4° from c": 6.3, "along b": "over 50"}, "hole_density_of_states_mass_mₑ": 10, "effective_density_of_valence_states_at_300_K_per_cm3": 8.4e+20, "valence_top_at": "near k = (0.02, 0.89, −0.42)", "distance_to_the_next_valence_band_eV": 0.0}, "structure": {"cell": {"a": 5.66, "b": 9.209, "c": 8.948, "beta": 104.25}, "sites": [["Li", "4e", 0, 0.1694, 0.25], ["Li", "8f", 0.1243, 0.3253, 0.0598], ["Li", "8f", 0.1583, 0.1138, 0.5422], ["Nb", "4e", 0, 0.5872, 0.25], ["O", "4e", 0, 0.3852, 0.25], ["O", "8f", 0.1584, 0.3306, 0.6064], ["O", "8f", 0.1863, 0.1123, 0.0878]], "relaxed_in": "r²SCAN", "starting_structure": "a calculated one from the Alexandria database"}, "ground_state": {"method": "r²SCAN", "program": "dft", "energy_above_hull_meV_per_atom": 32, "magnetic_order": "none"}, "notes_on_the_results": {"notes": ["Holes, whose edge lies at a point near k = (0.02, 0.89, −0.42): 1.52 mₑ at 4° from the normal to the bc plane, 6.33 at 4° from c and 51 along b, with a harmonic mean of 3.60. Their density-of-states mass, with all bands and valleys, is 10.4 mₑ. At the edge's own wavevector, the next band lies 0.04 eV lower. Among the states within 0.1 eV of the edge, that vertical distance falls to zero.", "The remaining notes are on the crystal's structure and ground state.", "Another structure of this formula, one from the Materials Project in space group C2/m, lies 22 meV per atom below the crystal."]}, "run_times": {"this_property": ["r²SCAN single point with band energies, 5 runs (22 atoms, 45 k-points): from 7 s (bands at 88 k-points) to 18 s (bands at 320 k-points) on 16 vCPUs (AMD EPYC), summing to 69 s.", "r²SCAN single point with band energies (22 atoms, 45 k-points, bands at 1 k-point): 8 s on 4 vCPUs (AMD EPYC).", "BoltzTraP2, band interpolation and Boltzmann transport (22 atoms, 10 bands, 592 irreducible k-points): 8 s on 4 vCPUs (Intel Xeon).", "Together these used 19 vCPU-minutes."]}}